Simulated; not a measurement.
{"formula": "MnRh5Pt6", "space_group": "Immm", "property": "plasma frequency and Fermi velocity", "method": {"name": "r²SCAN", "program": "The DFT code and BoltzTraP2 26.3.1", "known_error": "In our tests on 28 metals, its plasma frequencies missed the measured ones by 13% in the median and were mostly too high, most of all in the magnets Fe and FeSn, at 1.7 and 2.6 times the measured."}, "notes": ["BoltzTraP2 interpolated the bands from 13107 irreducible k-points. The sums over the Fermi surface are at 300 K, without spin–orbit coupling. The plasma frequency is Drude's, unscreened. All electrons are taken to have one mean free path λ, which isn't calculated. Correlations that make electrons heavier are left out.", "These are the figures of the magnetic order that is given, and can change much with that order.", "The remaining notes are on the crystal's structure and ground state.", "The magnetic orders were compared without spin–orbit coupling, which is strong on Rh, and can change which is lowest.", "r²SCAN can give a metal moments that are too large, or that the real one lacks, and can choose the wrong order."], "structure": {"cell": {"a": 3.87, "b": 7.773, "c": 11.604}, "sites": [["Mn", "2a", 0, 0, 0], ["Rh", "2d", 0.5, 0, 0.5], ["Rh", "4i", 0, 0, 0.3362], ["Rh", "4j", 0.5, 0, 0.1659], ["Pt", "4h", 0, 0.2527, 0.5], ["Pt", "8l", 0, 0.2475, 0.1669]], "relaxed_in": "r²SCAN", "starting_structure": "a calculated one from the Alexandria database"}, "values": {"plasma_frequency_eV": 3.58, "rms_fermi_velocity_1e5_m_per_s": 2.46, "resistivity_times_mean_free_path_1e-16_ohm_m2": 10.5, "lowest_plasma_frequency_eV": 3.1, "highest_plasma_frequency_eV": 3.9, "resistivity_times_mean_free_path_along_best_axis_1e-16_ohm_m2": 9.1, "resistivity_times_mean_free_path_along_worst_axis_1e-16_ohm_m2": 13.7}, "ground_state": {"method": "r²SCAN", "program": "dft", "energy_above_hull_meV_per_atom": 37, "magnetic_order": "antiferromagnetic"}, "notes_on_the_results": {"notes": ["The plasma frequency is 3.90 eV along b, 3.71 along a and 3.10 along c, with a root mean square of 3.58. On their own k-mesh, these sums have 1.18 states per eV and atom at the Fermi level.", "The resistivity times λ is 9.10 × 10⁻¹⁶ Ω m² along b, 9.67 along a and 13.7 along c, with a harmonic mean of 10.5."]}, "run_times": {"this_property": ["r²SCAN single point with band energies, 107 runs (24 atoms, 270 k-points, spin-polarised): from 93 s (bands at 229 k-points) to 6.4 min (bands at 230 k-points) on 16 vCPUs, summing to 6.5 h.", "BoltzTraP2, band interpolation and Boltzmann transport, 5 runs (24 atoms): from 6 s (38 bands, 50 irreducible k-points) to 27 s (42 bands, 1,836 irreducible k-points) on 4 vCPUs (AMD EPYC), summing to 60 s.", "BoltzTraP2, band interpolation and Boltzmann transport, 2 runs (24 atoms, 42 bands): 2.2 min (4,896 irreducible k-points) and 16 min (13,107 irreducible k-points) on 32 vCPUs.", "Together these used 114 vCPU-hours."]}}